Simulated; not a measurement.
{"formula": "Pr4CuO7", "space_group": "C2/m", "property": "effective masses", "method": {"name": "r²SCAN without spin–orbit coupling or phonons, as the bare bands' conductivity masses, averaged over each edge's carriers at 300 K", "program": "Our DFT code and BoltzTraP2 26.3.1", "known_error": "We have no test on magnets, whose masses depend strongly on the functional."}, "notes": ["A carrier's mass is the harmonic mean over directions.", "The distance to the next band is the least at one k-point, among the states within 0.1 eV of the edge.", "The masses are averaged over magnetic domains.", "Real 4f levels, which are left out, can lie within the gap, and then take the place of a band edge.", "The moments are held in their order, which a real crystal may have lost at 300 K. Another order, even of nearly the same energy, can halve or double a heavy mass.", "Values are capped at 50 mₑ. A heavier mass is only rough, and the interpolation's noise can make it far too light.", "The remaining notes are on the crystal's structure and ground state.", "Pr is calculated as trivalent, with its 4f electrons held in the core, so their moment and levels are left out. Its PAW file is pslibrary's, regenerated with an added f projector that was set by agreement with VASP.", "Pr's filled 4f level can really lie above the anions' bands, and narrow the gap greatly.", "r²SCAN can choose the wrong magnetic order, or give one to a crystal that really has none."], "caution": "Some of these results are doubtful; see the notes after them.", "values": {"electron_mass_mₑ": 1.7, "electron_masses_by_direction_mₑ": {"along b": 0.61, "at 2° from a": 11, "at 2° from the normal to the ab plane": "over 50"}, "electron_density_of_states_mass_mₑ": 5.3, "effective_density_of_conduction_states_at_300_K_per_cm3": 3.1e+20, "distance_to_the_next_conduction_band_of_its_spin_eV": 1.86, "hole_mass_mₑ": 0.79, "hole_masses_by_direction_mₑ": {"along b": 0.28, "at 5° from a": 7.4, "at 5° from the normal to the ab plane": "over 50"}, "hole_density_of_states_mass_mₑ": 3.0, "effective_density_of_valence_states_at_300_K_per_cm3": 1.3e+20, "distance_to_the_next_valence_band_of_its_spin_eV": 0.77}, "structure": {"cell": {"a": 13.259, "b": 4.019, "c": 9.153, "beta": 133.2}, "sites": [["Pr", "4i", 0.2566, 0, 0.8492], ["Pr", "4i", 0.4167, 0, 0.6144], ["Cu", "2a", 0, 0, 0], ["O", "2b", 0, 0.5, 0], ["O", "4i", 0.0842, 0, 0.8944], ["O", "4i", 0.2045, 0, 0.5552], ["O", "4i", 0.3667, 0, 0.2989]], "relaxed_in": "r²SCAN", "starting_structure": "a calculated one from the Alexandria database"}, "ground_state": {"method": "r²SCAN", "program": "our DFT code", "energy_above_hull_meV_per_atom": 2, "magnetic_order_without_4f_moments": "antiferromagnetic"}, "notes_on_the_results": {"notes": ["Electrons: 0.61 mₑ along b, 10.6 at 2° from a and 260 at 2° from the normal to the ab plane, with a harmonic mean of 1.72. Their density-of-states mass, with all bands and valleys, is 5.32 mₑ. At the edge's own wavevector, the next band of its spin lies 2.40 eV higher. Among the states within 0.1 eV of the edge, that vertical distance falls to about 1.86 eV.", "Holes: 0.28 mₑ along b, 7.38 at 5° from a and 68 at 5° from the normal to the ab plane, with a harmonic mean of 0.79. Their density-of-states mass, with all bands and valleys, is 3.03 mₑ. At the edge's own wavevector, the next band of its spin lies 0.88 eV lower. Among the states within 0.1 eV of the edge, that vertical distance falls to about 0.77 eV.", "The gap of these bands, 1.13 eV, is well under HSE06's, 3.32, but HSE06 can overstate the gaps of such compounds, so either may be the nearer.", "The magnetic cell is twice as large as the crystal's primitive cell. That folds the bands, so the next band can be the same one, brought from another wavevector.", "The remaining notes are on the crystal's structure and ground state.", "Without a U, the gap in r²SCAN of a compound with moments on an open d shell can be several times too narrow."]}, "run_times": {"this_property": ["Our DFT code, r²SCAN single point with band energies, 5 runs (24 atoms, 112 k-points, spin-polarised): from 39 s (bands at 297 k-points) to 3.8 min (bands at 320 k-points) on 16 vCPUs, summing to 9.8 min.", "BoltzTraP2, band interpolation and Boltzmann transport (24 atoms, 4 bands, 598 irreducible k-points): 7 s on 4 vCPUs (AMD EPYC).", "Together these used 2.6 vCPU-hours."]}}